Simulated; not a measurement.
{"formula": "VTe2", "space_group": "C2/m", "property": "a calculation that gave no result", "of": {"calculation": "a search for hops in a learned potential", "settings": {"ion": "Te", "by": "vacancy"}}, "method": {"name": "a search for hops in a learned potential, for the crystal as relaxed in r²SCAN+rVV10", "program": "UPET 0.3.1, and the DFT code"}, "notes": ["The remaining notes are on the crystal's structure and ground state.", "A real form can lie above another if it is made at high pressure or temperature. DFT can also misrank two forms, as r²SCAN puts rutile above anatase, and hcp Co above bcc.", "r²SCAN+rVV10 can give a metal moments that are too large, or that the real one lacks, and can choose the wrong order.", "r²SCAN's large moments on V made several metals' volumes over 5% too large in our tests."], "caution": "The crystal's structure or ground state is in some doubt; see the notes after the results.", "structure": {"cell": {"a": 14.315, "b": 3.788, "c": 9.068, "beta": 108.31}, "sites": [["V", "2a", 0, 0, 0], ["V", "4i", 0.3516, 0, 0.6945], ["Te", "4i", 0.0158, 0, 0.3064], ["Te", "4i", 0.2957, 0, 0.3734], ["Te", "4i", 0.3583, 0, 0.9842]], "relaxed_in": "r²SCAN+rVV10", "starting_structure": "a calculated one from the Materials Project"}, "ground_state": {"method": "r²SCAN+rVV10", "program": "dft", "energy_above_hull_meV_per_atom": 93, "magnetic_order": "ferromagnetic", "kind_of_order_is_decided_in_this_method": false}, "notes_on_the_results": {"notes": ["No barrier is given for Te by vacancies in all three directions, since the search in the learned potential failed to reach the saddle of a hop that may decide the barrier. So DFT had no sound path to calculate. The search ran in the learned potential PET-OMat, in a supercell of 45 atoms that repeats every 9.1 Å, with the crystal's lattice held. The vacancy and its saddles were then relaxed again in a cell of 315 atoms (19.7 Å), whose energies are given. The vacancy is lowest at Te2. It is 0.18 eV higher at Te1 and 0.30 eV higher at Te3. Energies are counted from the vacancy's lowest form. The vacancy's lowest hops are one from Te2 to Te2, of 3.53 Å, with its saddle at 0.83 eV; one from Te2 to Te2, of 3.79 Å along b, at 0.87 eV; one from Te2 to Te1, of 3.86 Å in the ac plane, at 0.97 eV; one from Te2 to Te3, of 3.80 Å, at 1.11 eV; one from Te2 to Te1, of 3.79 Å, at 1.12 eV. Of 21 candidate hops, 17 were followed to a saddle, and 2 of those proved to be several hops in a row. As the potential relaxes them, without DFT, the hops that it followed to a saddle cross the crystal in all three directions at 2.20 eV, which is at best an upper limit. That figure doesn't count as a value. Halfway along, and roughly relaxed by the potential in the smaller cell, 3 hops whose saddles weren't reached lie at 1.34 eV, 1.41 eV and 2.54 eV. The search broke down there, so that is no result. Every barrier, place, length and energy here, but the perfect crystal's, comes from structures that the learned potential relaxed and DFT didn't. Fixed settings of the search for hops, unless a run says otherwise: BFGS relaxes the defect's forms to 0.015 eV/Å or for 150 steps, whichever comes first. Each hop is first relaxed halfway along, in up to 5 of the roomiest ways past the atoms in between. Only hops that may bear on a barrier, and a few more, get a band, by one of those ways. Another way gets one only if its middle lies below that band's top, so a lower way can be missed. A band starts with 5 to 9 images between its ends, and has springs of 1 eV/Å² and the improved tangent. FIRE moves it to 0.3 eV/Å or for 25 steps, and then, with its top image climbing and looser limits for the others, to 0.04 eV/Å or for 80 steps. A band that passes a resting place is split there. A top image that hasn't settled is then moved on its own, by BFGS. A hop is given up if its ends relax to other places, if over 0.12 eV/Å is left on its top image, or if an atom jumps over 2.2 Å between images. In a larger cell BFGS relaxes each form and saddle to 0.01 eV/Å or for 110 steps, with a saddle kept from moving along its unstable mode, or along its band if none is found. It counts as lost there if its fastest atom's distance to one of its 4 nearest neighbours changes by over 0.3 Å. Any band still running 120 minutes into the search is stopped, and so is any relaxation at 180 minutes. Fixed settings of the denser bands in PET-OMat: up to 12 hops that still have no saddle, and may decide the easiest path or the barrier that was asked for, get such bands from two starts, and keep the lower. Those have 7 to 35 images between their ends, whatever number the run has set, and springs of 5 eV/Å². FIRE moves them whole for up to 250 steps, and only then do their top images climb, by BFGS. They are given up 220 minutes into the search, and in this potential the search's other two limits on time are 180 minutes longer than usual. In the supercell the potential has 0.86 eV for the saddle that limits its own easiest path, and on the same structures, with no atom moved, a second potential, MACE-MPA-0, has 0.69 eV.", "The remaining notes are on the crystal's structure and ground state.", "The crystal lies 93 meV per atom above another structure of this formula, one built by analogy with a form of MnTe₂, in space group Pa-3.", "The magnetic order is undecided, since the lowest states are too close to rank with confidence."]}, "run_times": {"this_calculation": ["The learned potential PET-OMat, relaxations and nudged elastic bands for a vacancy's hops, then single points of the smaller cell in MACE-MPA-0 (44 atoms, at least 17 paths, minima and saddles relaxed again with 314 atoms): 27 min on 16 vCPUs (AMD EPYC)."]}}